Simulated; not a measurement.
{"formula": "Ca5Se4S", "space_group": "Immm", "property": "surface energy and band edges", "of": {"face": "(0 0 1)", "terminations": ["half a plane of CaSe, with CaSe at 2.09 Å, CaSe at 4.20 Å and CaS at 6.23 Å beneath it as cut", "half a plane of CaSe, with CaSe at 2.11 Å and CaS at 4.14 Å beneath it as cut"]}, "method": {"name": "r²SCAN+rVV10 on a slab, with HSE06 for the band edges that are marked so", "program": "dft", "known_error": "In our tests on ten faces, ionisation energies were on average 0.4 eV off in HSE06 and 0.8 in r²SCAN, and up to 1.1 and 1.7 too low (MgO), and seven faces' affinities 0.3 and 0.4 eV off on average, and up to 0.9 and 1.2; the surface energy is untested."}, "notes": ["The cut leaves half of one plane on each side, and a face that ends in a whole plane can have very different values.", "The cut breaks 16.5 Ca–Se (2.94 to 2.97 Å) bonds per nm², for the two new faces together.", "The slab's two sides differ, so its energy and stress are their means, and any pair of numbers is in the order of the terminations.", "The slab is bare and stoichiometric. A learned potential (PET-OMat) chose its cut and starting positions, from which r²SCAN+rVV10 relaxed it, with its middle held. A reconstruction may have been missed.", "The remaining notes are on the crystal's structure and ground state.", "The gap in r²SCAN+rVV10 is typically 20 to 30% too narrow, by our tests."], "values": {"mean_surface_energy_J_per_m2": 0.84, "ionisation_energy_eV": [5.05, 5.01], "electron_affinity_eV": [2.59, 2.55], "ionisation_energy_hse06_eV": [5.31, 5.27], "electron_affinity_hse06_eV": [2.32, 2.28], "mean_tensile_surface_stress_averaged_over_directions_N_per_m": 0.6, "outer_atoms_move_out_from_slab_middle_A": [{"Se": -0.01, "Ca": -0.22}, {"Se": 0.0, "Ca": -0.23}]}, "structure": {"cell": {"a": 4.141, "b": 5.866, "c": 20.731}, "sites": [["Ca", "2a", 0, 0, 0], ["Ca", "4i", 0, 0, 0.2008], ["Ca", "4i", 0, 0, 0.4041], ["Se", "4j", 0.5, 0, 0.0995], ["Se", "4j", 0.5, 0, 0.3017], ["S", "2d", 0.5, 0, 0.5]], "relaxed_in": "r²SCAN+rVV10", "starting_structure": "a calculated one from the Alexandria database", "slab": {"atoms": 60, "thickness_A": 31.1, "surface_cell": {"a": 5.87, "b": 8.28, "gamma": 90.0}}}, "ground_state": {"method": "r²SCAN+rVV10", "program": "dft", "energy_above_hull_meV_per_atom": 6, "magnetic_order": "none"}, "notes_on_the_results": {"notes": ["Another cut of this face gives 0.86 J/m², as the mean of its two sides.", "Another cut of this face gives 0.91 J/m²."]}, "run_times": {"this_property": ["The learned potential PET-OMat, first guess at the structure, which DFT may not use (10 atoms): 12 s on 4 vCPUs (AMD EPYC).", "The learned potential PET-OMat, screening and relaxations of candidate slabs, 3 runs (at most 128 atoms): from 27 s (1 face) to 3.0 min (14 faces) on 16 vCPUs (AMD EPYC), summing to 3.9 min.", "r²SCAN+rVV10 relaxation in a fixed cell, 10 runs (cell with vacuum): from 24 s (40 atoms, 4 k-points, 4 steps) to 1.9 min (60 atoms, 6 k-points, 5 steps) on 16 vCPUs, summing to 8.6 min.", "r²SCAN+rVV10 single point, 16 runs: from 11 s (40 atoms, 6 k-points, cell with vacuum) to 1.7 min (60 atoms, 8 k-points, cell with vacuum) on 16 vCPUs, summing to 11 min.", "r²SCAN+rVV10 single point, 4 runs: from 13 s (10 atoms, 45 k-points) to 47 s (40 atoms, 3 k-points, cell with vacuum) on 4 vCPUs (Intel Xeon), summing to 2.4 min.", "r²SCAN+rVV10 single point with band energies, 5 runs (60 atoms, cell with vacuum): from 82 s (5 k-points, bands at 15 k-points) to 5.1 min (12 k-points, bands at 22 k-points) on 16 vCPUs (Intel Xeon), summing to 16 min.", "r²SCAN+rVV10 single point with band energies, 2 runs (10 atoms, bands at 1 k-point): 9 s (25 k-points) and 12 s (48 k-points) on 4 vCPUs (Intel Xeon).", "HSE06 single point with band energies (10 atoms, 48 k-points, bands at 1 k-point): 33 s on 16 vCPUs (AMD EPYC).", "HSE06 single point, 5 runs (40 atoms, cell with vacuum): from 30 s (3 k-points) to 2.9 min (6 k-points) on 16 vCPUs, summing to 10 min.", "Together these used 14 vCPU-hours.", "These runs were for 5 cuts of its faces together."]}}